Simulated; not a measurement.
{"formula": "Cu6As4S9", "space_group": "P1", "property": "point defect", "of": {"defect": "interstitial H"}, "method": {"name": "r²SCAN supercell at one k-point, searched from several starting structures in PBEsol, corrected for its size, and set against HSE06's band edges", "program": "VASP 6.6.1, with our DFT code for the band edges and the permittivity, and pydefect 0.10.1 for the correction", "known_error": "Hydrogen's levels were 0.07 eV from measured ones on average in eight semiconductors; formation energies were 0.5 eV off for Schottky and Frenkel pairs, nearly all in halides, and a like calculation of neutral oxygen vacancies was 0.8 eV off."}, "notes": ["H₂ is taken as no richer than at 1000 K and 1 bar, and all else is at 0 K. Steam and hydrogen's other gaseous compounds are counted only as solids at 0 K, so in a crystal that hydrogen reduces easily the true formation energy is higher.", "Only its likeliest places were calculated, so a lower one may have been missed. Only the nearest neighbours are listed, so longer bonds may be left out.", "The remaining notes are on the crystal's structure and ground state.", "r²SCAN puts Cu's and Ag's filled d levels too high, so such a compound's gap is typically 0.6 to 1.1 eV too narrow, and can close."], "caution": "Some of these results are doubtful; see the notes after them.", "values": {"host_band_gap_eV": 1.11, "stable_charges": [1, -1], "transition_levels": [{"charges": "+1/-1", "above_valence_band_eV": 0.37, "below_conduction_band_eV": 0.74}], "formation_energy_with_fermi_level_at_valence_band_top_eV": {"+1": 1.15, "-1": 1.9}, "formation_energy_with_fermi_level_in_mid_gap_eV": 1.34, "growth_for_these_energies": {"favours_the_defect": "most", "chemical_potentials_from_elements_at_0_K_eV": {"H": -0.71}, "in_equilibrium_with": ["H₂ gas at 1000 K and 1 bar"]}}, "structure": {"cell": {"a": 9.078, "b": 9.07, "c": 9.829, "alpha": 90.11, "beta": 107.75, "gamma": 109.44}, "sites": [["Cu", "1a", 0, 0, 0], ["Cu", "1a", 0.0441, 0.3502, 0.8063], ["Cu", "1a", 0.1327, 0.0503, 0.3971], ["Cu", "1a", 0.3369, 0.4508, 0.5994], ["Cu", "1a", 0.378, 0.7764, 0.4043], ["Cu", "1a", 0.4468, 0.143, 0.1904], ["Cu", "1a", 0.4979, 0.4978, 0.9969], ["Cu", "1a", 0.5759, 0.1692, 0.6014], ["Cu", "1a", 0.647, 0.5259, 0.3848], ["Cu", "1a", 0.6911, 0.9051, 0.1918], ["Cu", "1a", 0.8043, 0.5962, 0.8066], ["Cu", "1a", 0.8518, 0.9369, 0.6099], ["As", "1a", 0.091, 0.6983, 0.6134], ["As", "1a", 0.1764, 0.3894, 0.2177], ["As", "1a", 0.2558, 0.7536, 0.999], ["As", "1a", 0.2811, 0.0657, 0.7817], ["As", "1a", 0.5095, 0.8319, 0.7843], ["As", "1a", 0.756, 0.2549, 1.0007], ["As", "1a", 0.8713, 0.2854, 0.3738], ["As", "1a", 0.9286, 0.6106, 0.2052], ["S", "1a", 0.054, 0.1022, 0.8004], ["S", "1a", 0.0816, 0.4387, 0.5982], ["S", "1a", 0.1313, 0.7963, 0.3941], ["S", "1a", 0.2015, 0.1509, 0.2019], ["S", "1a", 0.2493, 0.4914, 1.0094], ["S", "1a", 0.3359, 0.1976, 0.6002], ["S", "1a", 0.4014, 0.5328, 0.3963], ["S", "1a", 0.4363, 0.8856, 0.2058], ["S", "1a", 0.4889, 0.2433, 0.9887], ["S", "1a", 0.549, 0.5988, 0.7955], ["S", "1a", 0.5932, 0.9258, 0.5995], ["S", "1a", 0.6343, 0.2735, 0.4048], ["S", "1a", 0.6999, 0.6543, 0.1972], ["S", "1a", 0.7409, 0.9893, 0.9866], ["S", "1a", 0.7831, 0.3352, 0.7942], ["S", "1a", 0.8367, 0.6815, 0.5946], ["S", "1a", 0.8799, 0.0429, 0.4027], ["S", "1a", 0.9964, 0.7473, 0.0107]], "relaxed_in": "r²SCAN", "starting_structure": "a measured one from the Crystallography Open Database"}, "ground_state": {"method": "r²SCAN", "program": "our DFT code", "energy_above_hull_meV_per_atom": 32, "magnetic_order": "none"}, "notes_on_the_results": {"notes": ["Charges from +1 to −1 were calculated, in a supercell of 76 atoms whose images lie 10.5 Å apart. There, at one mean-value k-point, away from Γ, VASP relaxed twelve defect structures with PBEsol, and then, with r²SCAN, the best at each charge that the defect held. A relaxation stops, often at its first step in the second functional, once it is predicted to gain under 4 meV more in the first or 8 meV in the second, and that gain is counted. One that runs out of steps may have up to 50 meV left. The size correction (after Kumagai and Oba) uses a static permittivity of 13.0 to 15.3 by axis, from our DFT code's perturbation theory with r²SCAN. That functional gives this crystal a direct gap of only 0.52 eV, so the permittivity is a rough one, from a coarse k-mesh that avoids the points of high symmetry.", "Aligned by the mean electrostatic potential, HSE06's valence-band top lies 0.54 eV below r²SCAN's, and its conduction-band bottom 0.07 eV above r²SCAN's, whose gap is 0.50 eV with the supercell's settings. Unless it is said below, a deep level stays put while those edges move, so its depth changes by that edge's shift.", "The level (+1/−1) takes more than one electron at once (negative U), and there the charge 0 lies 0.34 eV higher by a hydrogen-like estimate.", "At a charge of +1, it has 1 S at 1.39 Å. At a charge of −1, it has 1 As at 1.53 Å."]}, "run_times": {"this_property": ["Our DFT code, r²SCAN single point (38 atoms, 18 k-points): 11 s on 16 vCPUs (AMD EPYC).", "Our DFT code, HSE06 single point with band energies (38 atoms, 12 k-points, bands at 3 k-points): 6.2 min on 32 vCPUs (AMD EPYC).", "Our DFT code, r²SCAN single point with band energies (38 atoms, 36 k-points, bands at 4 k-points): 49 s on 16 vCPUs (AMD EPYC).", "Our DFT code, r²SCAN DFPT permittivity and Born charges with their ground state (38 atoms, 12 k-points): 25 min on 16 vCPUs (AMD EPYC).", "Our DFT code, r²SCAN DFPT Γ-point phonons with their ground state (38 atoms, 12 k-points): 8.3 min on 16 vCPUs (AMD EPYC).", "pydefect, finite-size charge corrections, 12 runs: 2 to 3 s each on 4 vCPUs, summing to 29 s.", "Its runs, timed or not, include those on the perfect crystal, and any on an element, but not those behind its hull of competing phases."]}}